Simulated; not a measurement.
{"material": "amorphous Ge₂₆Se₄₀Te₃₄", "nominal_atomic_percent": {"Ge": 26.0, "Se": 40.0, "Te": 34.0}, "how_its_cells_were_made": "A learned potential (a NEP) cooled 6 melts of about 100 atoms (starting temperature 1200 K) at 0.7 K/ps, under 0.3 GPa, and another, PET-MAD, annealed them. VASP, in r²SCAN+rVV10 without spin, then relaxed each glass's atoms and volume at 0 K. The melts were cooled under a load, which was chosen to bring six trial glasses near their measured densities. So fast a quench leaves more disorder than a real glass has, and the composition may really crystallise or unmix.", "cell": "Number 6 of 6. One cell's values scatter about the glass's.", "atoms_in_the_cell": {"Ge": 26, "Se": 40, "Te": 34}, "structure": {"method": "A learned potential's quench, last relaxed in r²SCAN+rVV10 by our DFT code.", "cubic_cell_side_angstrom": 14.8, "positions_angstrom": {"Ge": [[7.97, 14.65, 13.69], [13.64, 3.59, 8.22], [6.86, 9.96, 3.13], [7.3, 14.5, 7.46], [14.29, 11.95, 11.2], [3.03, 1.37, 2.66], [9.86, 7.55, 12.17], [12.06, 6.79, 9.15], [0.46, 0.45, 13.95], [2.27, 2.64, 12.43], [5.25, 12.21, 12.5], [6.99, 3.2, 8.24], [9.42, 0.83, 6.93], [11.56, 14.23, 13.4], [5.57, 11.82, 9.43], [1.68, 5.2, 9.8], [12.98, 11.67, 7.61], [10.1, 11.04, 5.01], [1.93, 10.26, 9.51], [2.55, 10.05, 12.02], [10.18, 2.27, 0.7], [5.48, 2.25, 0.06], [11.89, 8.11, 3.14], [11.44, 7.83, 0.09], [12.89, 0.68, 7.8], [4.82, 6.2, 7.9]], "Se": [[11.78, 1.76, 13.8], [14.8, 2.8, 13.08], [12.41, 11.25, 9.9], [8.52, 11.03, 1.93], [11.67, 4.48, 9.26], [3.3, 11.66, 13.67], [13.54, 14.18, 12.01], [11.61, 12.66, 0.41], [2.83, 3.15, 10.17], [2.58, 0.34, 12.71], [4.89, 3.92, 7.28], [0.84, 2.09, 1.99], [7.65, 12.32, 8.36], [6.12, 10.37, 11.26], [8.75, 0.39, 1.06], [13.97, 13.65, 6.75], [4.27, 2.99, 3.79], [6.59, 12.84, 14.35], [10.79, 0.46, 8.87], [12.94, 2.48, 6.23], [10.53, 0.18, 5.0], [14.37, 1.67, 9.4], [11.97, 10.4, 3.73], [10.02, 7.85, 9.82], [10.61, 11.61, 7.24], [9.58, 13.86, 12.1], [1.29, 12.65, 9.9], [4.56, 0.35, 1.16], [13.84, 7.78, 10.4], [9.97, 7.4, 1.93], [3.2, 6.99, 9.46], [4.79, 13.67, 10.69], [3.96, 10.7, 8.1], [0.47, 5.22, 7.71], [5.0, 11.16, 3.8], [13.44, 8.23, 1.33], [8.74, 3.12, 6.64], [6.45, 1.1, 9.2], [6.83, 3.62, 1.5], [6.6, 1.62, 12.84]], "Te": [[6.15, 7.89, 1.6], [1.88, 11.07, 5.61], [13.11, 13.84, 2.08], [7.12, 6.93, 8.78], [5.83, 14.53, 5.35], [8.07, 9.24, 5.46], [3.42, 0.37, 6.56], [14.47, 9.72, 6.65], [11.45, 5.74, 13.28], [2.2, 14.25, 4.26], [0.05, 10.13, 12.95], [9.0, 13.0, 3.74], [8.52, 6.51, 4.98], [0.77, 12.96, 1.31], [8.76, 4.39, 14.8], [1.77, 7.77, 0.27], [7.36, 4.7, 10.33], [5.86, 6.06, 4.22], [3.78, 4.07, 14.08], [10.81, 9.72, 13.25], [11.52, 2.62, 2.96], [7.15, 9.44, 14.25], [3.49, 9.39, 2.16], [3.38, 7.67, 12.87], [12.59, 6.29, 4.87], [0.96, 10.57, 2.99], [0.9, 4.53, 1.09], [7.35, 7.11, 12.83], [11.66, 8.05, 6.9], [2.28, 3.96, 5.07], [12.81, 4.81, 1.9], [4.49, 7.79, 5.84], [2.04, 6.0, 3.24], [14.68, 5.73, 11.61]]}}, "density": {"method": "The volume that VASP's r²SCAN+rVV10 gave after the learned potential's quench.", "known_error": "It was about 4% under the measured density in 32 chalcogenide glasses and films.", "g_per_cm3": 4.81}, "thermal_conductivity": {"method": "Calculated by the harmonic theory of Allen and Feldman, in r²SCAN+rVV10 without spin, by our plane-wave PAW DFT code. That relaxed the cell's atoms again at its volume, to 0.003 eV/Å, and found its force constants by perturbation theory, at 300 eV and Γ. They were interpolated to 4×4×4 wavevectors, with the long-ranged forces of the Born charges. A mode's diffusivity sums its couplings to the others by the heat flux, and we gave that sum's delta function a Gaussian's standard deviation of 0.34 meV, which is four spacings of the lower half of the modes. The modes have Bose–Einstein statistics, and the structure is frozen at every temperature. Anharmonicity, the long free paths of sound waves, any electrons' heat and a film's interfaces are left out.", "known_error": "It usually reads low, and it failed its check on changes. For about 35 chalcogenide glasses and films at room temperature, it gave a median of about 0.75 of the measured value, and 0.6 to 1.15 for eight in ten. Most bulk selenides read about 0.7, as did Ge₂Sb₂Te₅, the best-measured film, while one laboratory's films and two Te-rich glasses mostly read high. It followed the changes among bulk Ge–Ga–Se glasses, but among like tellurides it did worse than assuming none. Other temperatures are unchecked, and many such glasses soften or crystallise below 600 K.", "at_300_k_w_per_m_k": 0.141, "along_x_y_and_z_at_300_k_w_per_m_k": [0.159, 0.125, 0.14], "by_temperature_w_per_m_k": {"100 K": 0.131, "150 K": 0.137, "200 K": 0.139, "250 K": 0.141, "300 K": 0.141, "400 K": 0.142, "500 K": 0.142, "600 K": 0.143}}, "dielectric_response": {"method": "Perturbation theory in r²SCAN+rVV10 by our DFT code, on one shifted k-point, with the ions' part from the harmonic modes at Γ. One soft mode can dominate that part in a cell.", "known_error": "These weren't checked against measurements, and defect levels in a quenched cell's gap can inflate them. In 99 chalcogenide cells the electronic constant was a median 6% above that of a method in VASP, and the static one 9%. In this cell, the program warned that the k-points may be too few for this response.", "electronic_dielectric_constant": 10.7, "static_dielectric_constant": 17.6, "mean_born_charges_e": {"Ge": 2.44, "Se": -1.56, "Te": -0.03}}, "run_times": ["r²SCAN+rVV10 relaxation, perturbation theory with a field and Allen–Feldman sums in our DFT code (100 atoms): 1,046 s on 16 vCPUs (AMD EPYC)."]}